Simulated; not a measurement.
{"formula": "K3NpSb2Te6", "space_group": "C2/m", "property": "electric field gradients and quadrupole couplings", "method": {"name": "r²SCAN+rVV10", "program": "dft", "known_error": "In our tests on 74 crystals, none a known magnet or with a U, 83 quadrupole couplings lay typically 10% from the measured ones, but small ones can be far off, and in four salts with nearly degenerate d orbitals Fe's Mössbauer splittings were mostly 1.6 to 3 times too large."}, "notes": ["The gradients are for atoms at rest. Vzz is the tensor's principal value of largest size. A coupling is the size of eQVzz/h, for the isotope's tabulated quadrupole moment Q (Stone, IAEA, INDC(NDS)-0833, 2021). A site's number counts its element's sites in the structure's order.", "Spin–orbit coupling is left out, which can move the gradients at and beside Np, Sb and Te. In our tests it moved some heavy elements' by next to nothing, and Bi's in Bi₂Se₃ by over half.", "The gradients are those of the magnetic state, whose order, uneven filling of the orbitals or slight distortion can give a site a gradient or an asymmetry that the structure's symmetry forbids. Where it makes a site's atoms differ, the largest is given. An NQR line leaves out the hyperfine field of that order, which would split it.", "The remaining notes are on the crystal's structure and ground state.", "A partly filled 5f shell has several states in r²SCAN, and a calculation can end in one that is up to 0.1 eV per atom above the lowest, with another gap and another ranking of the magnetic orders.", "The ground state's moments on neptunium are the spins alone, without the orbital moments that spin–orbit coupling brings. The real moments on neptunium, and their order, may be quite different, or they may vanish.", "With moments on an open 5f shell, the gap in r²SCAN+rVV10 was typically one to two thirds of HSE06's in our tests, both without spin–orbit coupling, which may narrow them.", "With spin–orbit coupling a gap in r²SCAN+rVV10 is usually too narrow, so it needn't be nearer the real one than the gap without.", "r²SCAN+rVV10 can choose the wrong magnetic order, or give one to a crystal that really has none."], "caution": "The crystal's structure or ground state is in some doubt; see the notes after the results.", "structure": {"cell": {"a": 7.801, "b": 13.513, "c": 8.543, "beta": 107.74}, "sites": [["K", "2a", 0, 0, 0], ["K", "4g", 0, 0.335, 0], ["Np", "2d", 0, 0.5, 0.5], ["Sb", "4h", 0, 0.167, 0.5], ["Te", "4i", 0.23, 0, 0.7115], ["Te", "8j", 0.241, 0.3296, 0.7119]], "relaxed_in": "r²SCAN+rVV10", "starting_structure": "a calculated one from the Alexandria database"}, "values": {"sites": {"K1": {"Vzz_1e21_V_per_m2": -1.2, "asymmetry": 0.17, "isotope": "39K", "quadrupole_coupling_size_MHz": 1.75, "highest_NQR_line_MHz": 0.879}, "K2": {"Vzz_1e21_V_per_m2": -1.03, "asymmetry": 0.26, "isotope": "39K", "quadrupole_coupling_size_MHz": 1.5, "highest_NQR_line_MHz": 0.757}, "Np": {"Vzz_1e21_V_per_m2": null}, "Sb": {"Vzz_1e21_V_per_m2": -2.18, "asymmetry": 0.04, "Vzz_axis": "at 56° to its shortest bond (to Te)", "isotope": "121Sb", "quadrupole_coupling_size_MHz": 28.6, "highest_NQR_line_MHz": 8.57}, "Te1": {"Vzz_1e21_V_per_m2": -25.5, "asymmetry": 0.11}, "Te2": {"Vzz_1e21_V_per_m2": -25.9, "asymmetry": 0.1}}}, "ground_state": {"method": "r²SCAN+rVV10", "program": "dft", "energy_above_hull_meV_per_atom": 6, "magnetic_order": "antiferromagnetic"}, "notes_on_the_results": {"notes": ["In 10²¹ V/m², Vzz comes out as +3.49 (asymmetry 0.07) at Np. That isn't given as a value, since the f shell may be partly filled, and this calculation can't be relied on for which of its orbitals are filled.", "By Löwdin's projections, Sb's p orbital along the axis of Vzz holds 0.88 electrons, and the two across it 0.85 each on average. These counts move charge from anions to cations, so they compare only between sites with like neighbours, and to about 0.03 electron. In our tests an imbalance of under 0.2 electron followed the gradient poorly.", "The remaining notes are on the crystal's structure and ground state.", "The spins lie 7.8 Å or more apart and hardly couple, so they would be paramagnetic at all but the lowest temperatures.", "The ground state's band edges weren't searched for again with spin–orbit coupling, so its gap with that may be too wide."]}, "run_times": {"this_property": ["r²SCAN+rVV10 single point with electric field gradients (24 atoms, 48 k-points, spin-polarised): 4.5 min on 16 vCPUs (Intel Xeon).", "r²SCAN+rVV10 single point (24 atoms, 48 k-points, spin-polarised): 4.8 min on 16 vCPUs (Intel Xeon).", "Together these used 2.5 vCPU-hours."]}}